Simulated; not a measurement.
{"formula": "C3H6N2O", "space_group": "I4_1/a", "property": "electric field gradients and quadrupole couplings", "method": {"name": "r²SCAN+rVV10", "program": "dft", "known_error": "In our tests on 74 crystals, 83 quadrupole couplings of various elements lay typically 10% from the measured ones, and within 25% four times in five, though small ones can be far off."}, "notes": ["The gradients are for atoms at rest. Vzz is the tensor's principal value of largest size. A coupling is the size of eQVzz/h, for the isotope's tabulated quadrupole moment Q (Stone, IAEA, INDC(NDS)-0833, 2021). A site's number counts its element's sites in the structure's order.", "Our tests had no ²H, and no ¹⁴N in a molecule. Where water or a CH₃, NH₃ or NH₄ group turns, a measured coupling is an average, and can be far smaller.", "The remaining notes are on the crystal's structure and ground state.", "In a crystal of molecules, the gap in r²SCAN+rVV10 was typically 35 to 45% narrower than by G₀W₀ in our tests."], "caution": "Some of these results are doubtful; see the notes after them.", "structure": {"origin_choice": 2, "cell": {"a": 7.516, "c": 13.039}, "sites": [["C", "8e", 0, 0.25, 0.3251], ["C", "16f", 0.0079, 0.1482, 0.7575], ["H", "16f", 0.0132, 0.5191, 0.893], ["H", "16f", 0.086, 0.4145, 0.7051], ["H", "16f", 0.1423, 0.1051, 0.736], ["O", "8e", 0, 0.25, 0.02], ["N", "16f", 0.0308, 0.3944, 0.8642]], "relaxed_in": "r²SCAN+rVV10", "starting_structure": "a measured one from the Crystallography Open Database"}, "values": {"sites": {"C1": {"Vzz_1e21_V_per_m2": 2.86, "asymmetry": 0.27}, "C2": {"Vzz_1e21_V_per_m2": 2.75, "asymmetry": 0.34}, "H1": {"Vzz_1e21_V_per_m2": 3.23, "asymmetry": 0.15, "isotope": "2H", "quadrupole_coupling_size_MHz": 0.223, "highest_NQR_line_MHz": 0.176}, "H2": {"Vzz_1e21_V_per_m2": 2.71, "asymmetry": 0.04, "isotope": "2H", "quadrupole_coupling_size_MHz": 0.187, "highest_NQR_line_MHz": 0.142}, "H3": {"Vzz_1e21_V_per_m2": 2.65, "asymmetry": 0.04, "isotope": "2H", "quadrupole_coupling_size_MHz": 0.183, "highest_NQR_line_MHz": 0.139}, "O": {"Vzz_1e21_V_per_m2": -11.6, "asymmetry": 0.91, "isotope": "17O", "quadrupole_coupling_size_MHz": 7.21, "highest_NQR_line_MHz": 1.94}, "N": {"Vzz_1e21_V_per_m2": -8.74, "asymmetry": 0.25, "Vzz_axis": "at right angles to c", "isotope": "14N", "quadrupole_coupling_size_MHz": 4.32, "highest_NQR_line_MHz": 3.51}}}, "ground_state": {"method": "r²SCAN+rVV10", "program": "dft", "energy_above_hull_meV_per_atom": 110, "magnetic_order": "none"}, "notes_on_the_results": {"notes": ["By Löwdin's projections, N's p orbital along the axis of Vzz holds 1.66 electrons, and the two across it 1.22 each on average. These counts move charge from anions to cations, so they compare only between sites with like neighbours, and to about 0.03 electron. In our tests such counts followed large changes of a gradient, but not always those of about 10%.", "Where the asymmetry is near 1, Vzz's sign and axis say little."]}, "run_times": {"this_property": ["r²SCAN+rVV10 single point with electric field gradients (48 atoms, 5×5×5 k-mesh): 14 s on 16 vCPUs (AMD EPYC).", "r²SCAN+rVV10 single point (48 atoms, 5×5×5 k-mesh): 12 s on 16 vCPUs (AMD EPYC).", "Together these used 6.9 vCPU-minutes."]}}